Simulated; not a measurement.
{"material": "amorphous As₃₄Ag₂₁Se₂₃S₂₂", "nominal_atomic_percent": {"Ag": 21.0, "As": 34.0, "S": 22.0, "Se": 23.0}, "how_its_cells_were_made": "The learned potential PET-MAD-S 1.6 cooled 6 melts of about 100 atoms (starting temperature 1200 to 1400 K) at 13 to 15 K/ps, under 1 GPa and with its pressure corrected to DFT's, to 45% of their starting temperature, and then to 300 K in a few ps. VASP, in r²SCAN+rVV10 without spin, then relaxed each glass's atoms and volume at 0 K. The melts were cooled under a load, which was chosen to bring six trial glasses near their measured densities. So fast a quench leaves more disorder than a real glass has, and the composition may really crystallise or unmix.", "cell": "Number 5 of 6. One cell's values scatter about the glass's.", "atoms_in_the_cell": {"Ag": 21, "As": 33, "S": 22, "Se": 23}, "structure": {"method": "A learned potential's quench, last relaxed in r²SCAN+rVV10 by our DFT code.", "cubic_cell_side_angstrom": 13.292, "positions_angstrom": {"Ag": [[7.07, 10.28, 8.29], [11.66, 7.92, 8.41], [9.85, 4.08, 4.83], [1.68, 8.29, 7.29], [6.76, 6.4, 3.28], [2.3, 9.98, 1.28], [2.92, 4.22, 2.66], [10.68, 3.26, 11.99], [4.14, 9.59, 12.22], [9.01, 6.4, 8.66], [5.4, 1.71, 0.07], [1.05, 11.3, 7.67], [12.87, 1.31, 4.45], [6.06, 2.45, 4.72], [1.28, 2.19, 12.1], [4.4, 12.26, 10.96], [6.56, 3.69, 11.36], [11.4, 5.3, 9.96], [0.6, 6.11, 3.85], [13.17, 5.85, 6.53], [8.67, 10.03, 5.88]], "As": [[5.53, 7.5, 6.7], [1.65, 1.99, 7.15], [10.63, 9.75, 0.11], [12.23, 4.41, 1.59], [9.82, 12.79, 3.32], [2.85, 0.12, 2.07], [11.08, 11.74, 8.3], [2.51, 5.24, 9.44], [0.33, 13.07, 2.11], [7.87, 10.54, 11.66], [11.91, 2.41, 7.62], [9.84, 8.14, 11.71], [1.11, 8.29, 10.46], [12.44, 8.29, 4.6], [3.41, 10.96, 8.79], [4.74, 10.16, 4.31], [5.8, 12.49, 3.72], [2.96, 5.95, 12.65], [12.06, 10.15, 3.02], [7.33, 4.39, 7.41], [2.64, 7.72, 4.2], [5.67, 11.91, 1.31], [9.99, 7.76, 5.08], [4.98, 10.98, 7.01], [2.57, 13.14, 6.31], [9.3, 6.22, 13.15], [2.22, 1.18, 4.27], [8.89, 0.66, 9.32], [7.03, 7.04, 0.56], [7.99, 11.67, 0.6], [8.45, 2.74, 1.88], [0.95, 12.65, 11.66], [3.4, 2.86, 8.87]], "S": [[11.41, 12.57, 4.86], [2.01, 8.14, 12.57], [2.34, 6.28, 5.92], [0.93, 5.42, 1.45], [2.74, 11.9, 12.73], [7.4, 1.3, 12.03], [6.59, 1.69, 2.38], [8.1, 2.8, 6.12], [6.67, 11.75, 10.28], [10.57, 6.24, 6.65], [9.07, 1.59, 13.19], [9.8, 0.02, 7.3], [11.88, 7.53, 10.94], [4.26, 5.81, 10.74], [10.0, 1.75, 3.22], [4.73, 13.23, 6.95], [5.96, 5.37, 5.89], [6.83, 7.7, 8.43], [0.9, 11.02, 3.09], [0.16, 0.91, 8.52], [12.89, 9.36, 6.56], [13.03, 4.23, 8.41]], "Se": [[12.45, 3.92, 4.03], [12.51, 2.36, 0.36], [10.51, 12.6, 10.51], [12.63, 12.25, 0.08], [8.71, 9.6, 1.62], [3.41, 8.65, 9.26], [3.04, 2.19, 0.96], [9.65, 9.81, 8.28], [5.93, 4.95, 0.32], [4.1, 6.59, 2.77], [1.16, 4.83, 11.4], [10.24, 2.71, 9.34], [4.9, 9.62, 1.76], [3.41, 1.55, 10.79], [9.4, 6.3, 3.29], [7.91, 12.39, 4.89], [5.83, 2.93, 8.87], [6.63, 8.74, 4.76], [8.84, 5.08, 11.06], [6.42, 8.5, 11.81], [3.55, 3.04, 4.9], [12.25, 8.44, 1.3], [0.25, 10.53, 10.22]]}}, "density": {"method": "The volume that VASP's r²SCAN+rVV10 gave after the learned potential's quench.", "known_error": "It was about 4% under the measured density in 32 chalcogenide glasses and films.", "g_per_cm3": 5.13}, "thermal_conductivity": {"method": "Calculated by the harmonic theory of Allen and Feldman, in r²SCAN+rVV10 without spin, by our plane-wave PAW DFT code. That relaxed the cell's atoms again at its volume, to 0.003 eV/Å, and found its force constants by perturbation theory, at 420 eV and Γ. They were interpolated to 4×4×4 wavevectors. The long-ranged forces of the Born charges are left out in this cell, where the filled and empty levels at that k-point, which may be a defect's, lie within 0.5 eV, and the levels there are smeared by 0.05 eV. A mode's diffusivity sums its couplings to the others by the heat flux, and we gave that sum's delta function a Gaussian's standard deviation of 0.42 meV, which is four spacings of the lower half of the modes. The modes have Bose–Einstein statistics, and the structure is frozen at every temperature. Anharmonicity, the long free paths of sound waves, any electrons' heat and a film's interfaces are left out.", "known_error": "It usually reads low, and it failed its check on changes. For about 35 chalcogenide glasses and films at room temperature, it gave a median of about 0.75 of the measured value, and 0.6 to 1.15 for eight in ten. Most bulk selenides read about 0.7, as did Ge₂Sb₂Te₅, the best-measured film, while one laboratory's films and two Te-rich glasses mostly read high. It followed the changes among bulk Ge–Ga–Se glasses, but among like tellurides it did worse than assuming none. Other temperatures are unchecked, and many such glasses soften or crystallise below 600 K.", "at_300_k_w_per_m_k": 0.197, "along_x_y_and_z_at_300_k_w_per_m_k": [0.198, 0.197, 0.196], "by_temperature_w_per_m_k": {"100 K": 0.176, "150 K": 0.188, "200 K": 0.193, "250 K": 0.196, "300 K": 0.197, "400 K": 0.199, "500 K": 0.199, "600 K": 0.2}}, "run_times": ["r²SCAN+rVV10 relaxation, perturbation theory and Allen–Feldman sums in our DFT code (99 atoms): 1,120 s on 16 vCPUs (AMD EPYC)."]}